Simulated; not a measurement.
{"formula": "SiP2", "space_group": "Pa-3", "property": "relaxed structure and ground state", "method": {"name": "LDA", "program": "dft", "in_general": "The crystal is relaxed with density functional theory in a plane-wave PAW code, using LDA, the local density approximation, with spin. DFT starts from a learned potential's guess (PET-MAD or PET-OMat) where that lies near the starting structure, and from the starting structure too where the guess goes far. A few collinear magnetic orders are tried wherever a moment survives, and the relaxation keeps the starting symmetry unless such an order lowers it. All this is at 0 K, for perfectly ordered crystals, without zero-point energy, spin–orbit coupling, a Hubbard U or long-range dispersion forces.", "caveats": ["Its PAW files were made for PBE, and in tests two programs' LDA formation energies typically differed by 0.01 eV per atom, and by 0.02 in oxides."]}, "structure": {"cell": {"a": 5.664}, "sites": [["Si", "4a", 0, 0, 0], ["P", "8c", 0.3903, 0.3903, 0.3903]], "relaxed_in": "LDA", "starting_structure": "a measured one from the Crystallography Open Database", "before_relaxation": {"space_group": "Pa-3", "cell": {"a": 5.691}, "sites": [["Si", "4a", 0, 0, 0], ["P", "8c", 0.3906, 0.3906, 0.3906]]}}, "values": {"volume_Å3_per_atom": 15.14, "density_g_per_cm3": 3.29, "formation_energy_eV_per_atom": -0.217, "band_gap_eV": 0.0, "magnetic_order": "none"}, "measured": ["Measured at an unlisted temperature: a = 5.691 Å (Zeitschrift für Kristallographie 167, 1, 1984; COD 8104412). The relaxed volume is 1.4% smaller. In the measured cell, the relaxed fractional coordinates put every atom within 0.01 Å of its measured place."], "notes_on_the_results": {"notes": ["Relaxed SiP₂: space group Pa-3, 12 atoms in the primitive cell, 15.14 Å³ per atom, 3.29 g/cm³", "Neighbours: Si has 6 P at 2.38 Å [SiP₆ octahedron, angles 86 to 94°]. P has 1 P at 2.15 Å and 3 Si at 2.38 Å.", "Formation energy: −0.217 eV per atom, from Si (space group Fd-3m) and black P (space group Cmce; measured enthalpies start from red P or else from white P, which lies higher).", "Magnetism: no moments survive from a start with parallel spins.", "Band gap (LDA): none, so it is a metal. Its electrons could fill whole bands, but these overlap the next by at least 0.90 eV. The density of states at the Fermi level, averaged over about 0.1 eV, is 0.15 per eV per atom."]}, "run_times": {"this_calculation": ["LDA single point, 4 runs (12 atoms): from 3 s (54 k-points, spin-polarised) to 6 s (432 k-points) on 4 vCPUs (AMD EPYC), summing to 18 s.", "LDA relaxation (12 atoms, 250 k-points, 5 steps): 7 s on 4 vCPUs (AMD EPYC).", "LDA single point with band energies (12 atoms, 250 k-points, bands at 69 k-points): 6 s on 4 vCPUs (AMD EPYC).", "Together these used 2.1 vCPU-minutes."]}}